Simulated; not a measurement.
{"formula": "PrMn7O12", "space_group": "R-3", "property": "magnetic ground state among collinear orders", "method": {"name": "r²SCAN+U (U = 1.7 eV on Mn)", "program": "our DFT code", "known_error": "On oxides and halides with a U in our tests, it told rightly whether a magnet has a net moment or is an antiferromagnet in 158 of 184, missed measured ordered moments by 0.3 μB on average, and gave an order to 10 of 11 that really have none. Its competing phases and elements may have used any of our builds. Put on one zero, their energies agreed within 0.13 meV per atom in nine of ten, but about one magnetic run in fifty ended in another state."}, "notes": ["The moments are spins alone, and a site's is that within a sphere whose radius is about 0.4 of its atom's shortest bond.", "A label such as Mn1 counts that element's sites, in the structure's order.", "The polarisation is averaged over about 0.1 eV.", "Pr is calculated as trivalent, with its 4f electrons held in the core, so their moment and levels are left out. Its PAW file is pslibrary's, regenerated with an added f projector that was set by agreement with VASP."], "caution": "Some of these results are doubtful; see the notes after them.", "structure": {"cell": {"a": 10.593, "c": 6.457}, "sites": [["Pr", "3a", 0, 0, 0], ["Mn", "3b", 0, 0, 0.5], ["Mn", "9d", 0.5, 0, 0.5], ["Mn", "9e", 0.5, 0, 0], ["O", "18f", 0.0105, 0.1558, 0.6751], ["O", "18f", 0.0468, 0.2661, 0.0854]], "relaxed_in": "r²SCAN+U (U = 1.7 eV on Mn)", "starting_structure": "a calculated one from the Materials Project"}, "values": {"magnetic_order_without_4f_moments": "ferromagnetic", "kind_of_order_is_decided_in_this_method": false, "net_moment_without_4f_moments_μB_per_formula_unit": 28.0, "magnetisation_without_4f_moments_T": 1.56, "site_moments_without_4f_moments_μB": {"Mn1": 3.22, "Mn2": 3.54, "Mn3": 3.49}, "spin_polarisation_at_fermi_level_percent_without_4f_moments": 100, "whole_band_gap_of_the_insulating_spin_eV": 4.07, "list_of_orders": [{"order": "parallel spins", "energy_meV_per_magnetic_atom": 0}, {"order": "spins opposed in 28% of the Mn2–Mn3 pairs at 3.24 Å, 1/6 of the Mn1–Mn3 pairs at 3.24 Å, 1/3 of the Mn1–Mn2 pairs at 3.74 Å and 1/3 of the Mn2–Mn2 pairs at 3.74 Å", "energy_meV_per_magnetic_atom": 53}, {"order": "spins opposed in all of the Mn2–Mn3 pairs at 3.24 Å, all of the Mn1–Mn3 pairs at 3.24 Å, none of the Mn1–Mn2 pairs at 3.74 Å and none of the Mn2–Mn2 pairs at 3.74 Å", "energy_meV_per_magnetic_atom": 77}]}, "ground_state": {"method": "r²SCAN+U", "program": "our DFT code", "energy_above_hull_meV_per_atom": 12}, "notes_on_the_results": {"notes": ["By their coarse meshes of k-points, the list's energies can be several meV off.", "This is the lowest state found from 11 collinear starts. The list's distances and energies, per Mn, are from rougher runs with fewer k-points, on the structure relaxed from parallel spins. With the two compared states relaxed and with the full k-points, the best other state lies 38 meV per Mn higher. The list leaves out further states, from +79 up.", "The best other state, which lay at +53 meV per Mn in the rougher runs, has relaxed into a structure that differs from the ground state's by a strain of up to 0.6% and shifts of up to 0.10 Å. A start with parallel spins that is relaxed from there reaches no clearly lower form.", "The Mn ions lie on a symmetry axis and, by a rough count from the net moment, may have their d level partly filled, and no run started from a Jahn–Teller distortion that alternates from ion to ion. So r²SCAN+U could have missed a gap that needs such a distortion, or an order of the orbitals or charges.", "The electrons with a U may settle in several states, and this is the lowest that a search found in this cell.", "It is a half-metal, with its gap in the minority spin.", "The crystal comes out as a metal with its U, which suits insulators: a U favours moments, and an order of charges or orbitals that would open a gap can be missed."]}}